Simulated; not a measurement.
{"formula": "Li3Cd2RuO6", "space_group": "C2/m", "property": "relaxed structure and formation energy", "method": {"name": "r²SCAN", "program": "dft", "known_error": "On oxides and halides in our tests, it missed measured formation enthalpies by 0.07 eV per atom and volumes by 1% on average. Its competing phases and elements may have used any of our builds. Put on one zero, their energies agreed within 0.13 meV per atom in nine of ten, but about one magnetic run in fifty ended in another state."}, "notes": ["A learned potential took the relaxation's first steps, and DFT finished it. No distortion of lower symmetry was looked for, except any that an order of spins or orbitals brings, so the crystal may be unstable against one.", "The hull is built from a list of measured and predicted phases of these elements, in the same method. Most of those were relaxed by a learned potential and then loosely by DFT, which in a few left the potential's cell as it was.", "In our tests the cohesive energies of 22 transition metals missed by 0.4 eV per atom on average, and a compound carries its elements' errors in proportion.", "A label such as Li1 counts that element's sites, in the structure's order.", "The formation energy is relative to bcc Li, hcp Cd, hcp Ru and O₂ molecules.", "Our list of phases has no other structure of this formula, so none was compared.", "Its gap is called direct or indirect in the zone of the magnetic cell, which is twice as large as the crystal's primitive cell and folds its bands.", "The calculation leaves out spin–orbit coupling, which is strong on Ru, and can change or remove the moments, and with them the order and any gap.", "r²SCAN can choose the wrong magnetic order, or give one to a crystal that really has none."], "caution": "Some of these results are doubtful; see the notes after them.", "structure": {"cell": {"a": 5.458, "b": 9.835, "c": 5.158, "beta": 108.98}, "sites": [["Li", "2a", 0, 0, 0], ["Li", "4g", 0, 0.3681, 0], ["Cd", "4h", 0, 0.1713, 0.5], ["Ru", "2d", 0, 0.5, 0.5], ["O", "4i", 0.2757, 0, 0.7316], ["O", "8j", 0.2152, 0.3593, 0.7412]], "relaxed_in": "r²SCAN", "before_relaxation": {"source": "a calculated one from the Alexandria database", "space_group": "C2/m", "cell": {"a": 5.531, "b": 9.987, "c": 5.242, "beta": 108.6}, "sites": [["Li", "2a", 0, 0, 0], ["Li", "4g", 0, 0.3681, 0], ["Cd", "4h", 0, 0.1713, 0.5], ["Ru", "2d", 0, 0.5, 0.5], ["O", "4i", 0.2745, 0, 0.7321], ["O", "8j", 0.2141, 0.3595, 0.7408]]}}, "values": {"formation_energy_eV_per_atom": -1.555, "energy_above_hull_meV_per_atom": 69, "cohesive_energy_eV_per_atom": 4.07, "band_gap_eV": 1.31, "gap_is_direct": false, "least_direct_gap_eV": 1.37, "density_g_per_cm3": 5.62, "volume_Å3_per_atom": 10.91, "magnetic_order": "antiferromagnetic", "kind_of_order_is_decided_in_this_method": true, "net_moment_μB_per_formula_unit": 0.0, "dimensions_of_bonding": 3, "is_polar": false, "nearest_neighbours_Å": {"Ru–O": 1.97, "Li–O": 2.0, "Cd–O": 2.31}, "neighbours": {"Li1": "6 O (4 at 2.18 and 2 at 2.35 Å) [LiO₆ octahedron, angles 79 to 101°]", "Li2": "6 O (2 at 2.00, 2 at 2.05 and 2 at 2.80 Å) and 1 Li at 2.59 Å [LiO₆ octahedron, uneven bonds, angles 74 to 99°]", "Cd": "6 O (2 at 2.31 and 4 at 2.32 Å) [CdO₆ octahedron, angles 74 to 100°]", "Ru": "6 O at 1.97 Å [RuO₆ octahedron]", "O1": "1 Ru at 1.97 Å, 3 Li (2 at 2.00 and 1 at 2.35 Å) and 2 Cd at 2.32 Å", "O2": "1 Ru at 1.97 Å, 3 Li (1 at 2.05, 1 at 2.18 and 1 at 2.80 Å) and 2 Cd at 2.31 and 2.32 Å"}, "shortest_distances_of_other_pairs_Å": {"Li–Ru": 2.89, "Li–Cd": 3.08, "Cd–Cd": 3.14, "Cd–Ru": 3.21}, "lowest_mixture_of_other_formulas": [{"formula": "Li3RuO4", "space_group": "P2/c", "share_of_atoms": 0.667, "formation_energy_eV_per_atom": -1.808, "structure_is_from": "the Materials Project"}, {"formula": "CdO", "space_group": "Fm-3m", "share_of_atoms": 0.333, "formation_energy_eV_per_atom": -1.257, "structure_is_from": "the Materials Project"}], "energy_above_that_mixture_meV_per_atom": 69}, "notes_on_the_results": {"notes": ["Through its 6 O, each Li shares edges with 6 Li, 4 Cd and 2 Ru, and corners with 4 Cd and 2 Ru. Through its 6 O, Cd shares edges with 6 Li, 3 Cd and 3 Ru, and corners with 6 Li. Through its 6 O, Ru shares edges with 6 Li and 6 Cd, and corners with 6 Li.", "A non-collinear magnetic order, of which none was calculated, is likely to be lower.", "Without a U, the gap in r²SCAN of a compound with moments on an open d shell can be several times too narrow."]}, "run_times": {"relaxation_and_ground_state": ["The learned potential PET-MAD, first guess at the structure, which DFT may not use (12 atoms): 9 s on 4 vCPUs (Intel Xeon).", "r²SCAN single point, 6 runs (12 atoms): from 10 s (80 k-points, spin-polarised) to 35 s (160 k-points, spin-polarised, light settings) on 4 vCPUs (Intel Xeon), summing to 2.2 min.", "r²SCAN single point, 7 runs (spin-polarised): from 7 s (24 atoms, 80 k-points, light settings) to 23 s (24 atoms, 160 k-points) on 16 vCPUs (Intel Xeon), summing to 83 s.", "r²SCAN relaxation, 2 runs (spin-polarised): 12 s (24 atoms, 40 k-points, 4 steps) and 19 s (12 atoms, 135 k-points, 7 steps) on 16 vCPUs (Intel Xeon).", "r²SCAN single point with band energies, 2 runs (24 atoms, 160 k-points, spin-polarised): 40 s (bands at 81 k-points) and 45 s (bands at 144 k-points) on 16 vCPUs (Intel Xeon).", "Together these used 63 vCPU-minutes."]}}